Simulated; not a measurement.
{"formula": "Cu4NiGe2S7", "space_group": "C2", "property": "magnetic moments under pressure", "method": {"name": "r²SCAN, from cells of slightly less and more volume with the shape and atoms relaxed, at 0 K", "program": "dft", "known_error": "In our tests of r²SCAN on three strongly magnetic metals, the net moment's fall with pressure was within 12% of the measured one in two of them, but three times too small in YFe₂, and in 29 crystals whose d ln m/d ln V was 1 or more, another meta-GGA found no magnetic order in half, and typically differed by a factor of two in the rest."}, "notes": ["The remaining notes are on the crystal's structure and ground state.", "r²SCAN can give a metal moments that are too large, or that the real one lacks, and can choose the wrong order."], "caution": "Some of these results are doubtful; see the notes after them.", "structure": {"cell": {"a": 11.815, "b": 5.215, "c": 8.293, "beta": 99.03}, "sites": [["Cu", "4c", 0.14, 0, 0.4286], ["Cu", "4c", 0.2041, 0.4964, 0.1426], ["Ni", "2a", 0, 0.9634, 0], ["Ge", "4c", 0.0776, 0.4752, 0.72], ["S", "2b", 0, 0.7328, 0.5], ["S", "4c", 0.0651, 0.2351, 0.2079], ["S", "4c", 0.1485, 0.7489, 0.921], ["S", "4c", 0.2182, 0.2456, 0.6427]], "relaxed_in": "r²SCAN", "starting_structure": "a calculated one from the Materials Project"}, "values": {"log_moment_slope_with_log_volume": 0.37, "hydrostatic_bulk_modulus_GPa": 82.0}, "ground_state": {"method": "r²SCAN", "program": "dft", "energy_above_hull_meV_per_atom": 9, "magnetic_order": "antiferromagnetic"}, "notes_on_the_results": {"notes": ["With 2% less and more volume (steps of 0.02 in ln V), and the shape and atoms relaxed, in the same magnetic order, the pressure changes by +1.72 and −1.57 GPa, which is a bulk modulus of 82.0 GPa. Each 1% of volume changes a by 0.32%, b by 0.37% and c by 0.31%, and the angles too.", "The integral of the spin density's size, which is 0.13 μB per atom, changes by −0.76% when squeezed and by +0.73% when stretched, so d ln m/d ln V is 0.37.", "Its elastic constants didn't settle whether the structure is mechanically stable, and these results are for it with its symmetry kept.", "The remaining notes are on the crystal's structure and ground state.", "The ground state's bands, in r²SCAN, touch or overlap only slightly, and that functional can close a real gap."]}, "run_times": {"this_property": ["r²SCAN relaxation in a fixed cell, 7 runs (28 atoms, 200 k-points, spin-polarised): from 2.1 min (1 step) to 5.3 min (6 steps) on 16 vCPUs (AMD EPYC), summing to 31 min."]}}